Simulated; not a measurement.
{"formula": "RaSiO2(OH)2", "space_group": "P2_1/c", "property": "relaxed structure and formation energy", "method": {"name": "r²SCAN", "program": "dft", "known_error": "On oxides and halides in our tests, it missed measured formation enthalpies by 0.07 eV per atom and volumes by 1% on average."}, "notes": ["DFT took every step of the relaxation. No distortion of lower symmetry was looked for, except any that an order of spins or orbitals brings, so the crystal may be unstable against one.", "The values with spin–orbit coupling rest on a further run, with no atom moved. All the others leave it out.", "The hull is built from a list of measured and predicted phases of these elements, in the same method. Most of those were relaxed by a learned potential and then loosely by DFT, which in a few left the potential's cell as it was.", "The formation energy leaves out zero-point energy, which matters with so much hydrogen.", "A label such as H1 counts that element's sites, in the structure's order.", "Nearly all the compounds of Ra from which the hull is built are copies of like elements' compounds, so a missing competing phase is likelier than usual.", "Radium has no stable isotope, so this crystal is radioactive.", "The gap in r²SCAN is typically 20 to 30% too narrow, by our tests."], "caution": "Some of these results are doubtful; see the notes after them.", "structure": {"cell": {"a": 7.382, "b": 7.715, "c": 8.856, "beta": 124.39}, "sites": [["Ra", "4e", 0.161, 0.1715, 0.2473], ["H", "4e", 0.3552, 0.5566, 0.4746], ["H", "4e", 0.3685, 0.4569, 0.108], ["Si", "4e", 0.3116, 0.694, 0.2263], ["O", "4e", 0.1119, 0.6726, 0.6341], ["O", "4e", 0.2688, 0.5435, 0.3436], ["O", "4e", 0.2932, 0.5742, 0.0625], ["O", "4e", 0.4442, 0.2317, 0.6412]], "relaxed_in": "r²SCAN", "before_relaxation": {"source": "a guess, made by putting other elements into another crystal's structure, with its cell estimated from like compounds, by learned potentials and a fit to DFT's volumes", "space_group": "P2_1/c", "cell": {"a": 7.327, "b": 7.789, "c": 9.307, "beta": 126.59}, "sites": [["Ra", "4e", 0.1754, 0.1861, 0.245], ["H", "4e", 0.3514, 0.5804, 0.459], ["H", "4e", 0.3561, 0.5103, 0.0913], ["Si", "4e", 0.2949, 0.7281, 0.2234], ["O", "4e", 0.0685, 0.6588, 0.6349], ["O", "4e", 0.2806, 0.5596, 0.3337], ["O", "4e", 0.2805, 0.6272, 0.058], ["O", "4e", 0.466, 0.1754, 0.6441]]}}, "values": {"formation_energy_eV_per_atom": -2.367, "energy_above_hull_meV_per_atom": 8, "cohesive_energy_eV_per_atom": 5.14, "band_gap_eV": 4.8, "gap_is_direct": false, "least_direct_gap_eV": 4.93, "density_g_per_cm3": 5.11, "volume_Å3_per_atom": 13.01, "magnetic_order": "none", "formation_energy_with_spin_orbit_eV_per_atom": -2.366, "band_gap_with_spin_orbit_eV": 4.79, "least_direct_gap_with_spin_orbit_eV": 4.9, "dimensions_of_bonding": 3, "is_polar": false, "nearest_neighbours_Å": {"H–O": 0.96, "Si–O": 1.59, "Ra–O": 2.79}, "neighbours": {"Ra": "10 O (8 at 2.79 to 3.04 and 2 at 3.46 to 3.50 Å) [2 more O at 3.88 to 3.99 Å]", "H1": "1 O at 0.96 Å, facing 1 O at 2.42 Å (O–H···O 120°)", "H2": "1 O at 1.02 Å, facing 1 O at 1.53 Å (O–H···O 169°)", "Si": "4 O at 1.59 to 1.70 Å [SiO₄ tetrahedron, angles 102 to 118°]", "O1": "1 Si at 1.59 Å and 3 Ra (2 at 2.79 and 1 at 3.00 Å)", "O2": "1 H at 0.96 Å, 1 Si at 1.70 Å and 2 Ra at 2.97 Å", "O3": "1 H at 1.02 Å, 1 Si at 1.66 Å and 3 Ra (1 at 3.04, 1 at 3.46 and 1 at 3.50 Å)", "O4": "1 H at 1.53 Å (bonded to another atom), 1 Si at 1.60 Å and 2 Ra at 2.83 and 2.92 Å"}, "shortest_distances_of_other_pairs_Å": {"Ra–Si": 3.63}, "lowest_mixture_of_other_formulas": [{"formula": "Ra(OH)2·3H2O", "space_group": "Pnma", "share_of_atoms": 0.438, "formation_energy_eV_per_atom": -1.364, "structure_is_by_analogy": true}, {"formula": "Ra2Si3O8", "space_group": "P2_1/c", "share_of_atoms": 0.406, "formation_energy_eV_per_atom": -3.159, "structure_is_by_analogy": true}, {"formula": "RaSiO3", "space_group": "P2_12_12_1", "share_of_atoms": 0.156, "formation_energy_eV_per_atom": -3.17, "structure_is_by_analogy": true}], "energy_above_that_mixture_meV_per_atom": 8}, "notes_on_the_results": {"notes": ["The crystal's relaxation moved far from the starting structure.", "Through its 10 O, Ra shares faces with 2 Ra, edges with 4 Ra and 3 Si, and corners with 2 Ra and 4 Si. Through its 4 O, Si shares edges with 3 Ra, and corners with 4 Ra.", "Started from a learned potential's guess instead, DFT ends with 32 of the 32 atoms over 0.15 Å from the places that are given, by up to 0.81 Å for H, in a cell that is strained by up to 9%. That is 129 meV higher for all 32 atoms together, though on another k-mesh.", "The formation energy is relative to bcc Ra, H₂ molecules, diamond Si and O₂ molecules.", "Another structure of this formula, one built by analogy with a form of BaH₂SiO₄, in space group P-1, lies 10 meV per atom above the crystal.", "No moments survive from a start with parallel spins.", "The band gap is indirect, from a point near k = (0.22, 0, 0.27) to Γ. The least direct gap lies at Γ. Here k is in the reciprocal axes of the conventional cell."]}, "run_times": {"relaxation_and_ground_state": ["The learned potential PET-MAD, first guess at the structure, which DFT may not use (32 atoms): 18 s on 4 vCPUs (Intel Xeon).", "r²SCAN single point, 4 runs (32 atoms): from 15 s (90 k-points) to 34 s (24 k-points, spin-polarised) on 16 vCPUs (Intel Xeon), summing to 96 s.", "r²SCAN single point (32 atoms, 16 k-points): 25 s on 4 vCPUs (Intel Xeon).", "r²SCAN relaxation, 3 runs (32 atoms): from 51 s (3×3×3 k-mesh, 8 steps) to 1.7 min (3×3×3 k-mesh, 19 steps) on 16 vCPUs (Intel Xeon), summing to 4.1 min.", "r²SCAN single point with band energies, 3 runs (32 atoms, 3×3×3 k-mesh): from 17 s (bands at 15 k-points) to 23 s (bands at 85 k-points) on 16 vCPUs (Intel Xeon), summing to 57 s.", "r²SCAN+SOC single point with band energies (32 atoms, 16 k-points, bands at 14 k-points): 1.9 min on 16 vCPUs (Intel Xeon).", "Together these used 2.3 vCPU-hours."]}}